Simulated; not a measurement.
{"fragment": "F", "formula": "F", "covered_by": "Si*, 21 in the cell, or 13.7 a nm²", "face": "NbSi₂(10-12)", "about": "Part of a network of reactions for the thermal atomic layer deposition of NbSi2 on itself. The slab was cut from the crystal at rev-vdW-DF2's lattice (a = 4.810, c = 6.607 Å), and is 7.6 Å thick, with its lowest 52% of atoms held and Si outermost. In rev-vdW-DF2 it had the lowest surface energy, by only 1 to 3%, of 24 endings of 6 low-index faces that aren't polar, each in its smallest cell, at chemical potentials midway between those of the film's equilibria with its two neighbouring solids. In rev-vdW-DF2's tests of this slab with Cl, CO and an adatom, a finer k-mesh than the energies' moved an energy of adsorption by up to 0.006 eV (0.5%), a wider cell (where the site was the same) by 0.01 eV (1.0%), and more held layers by 0.03 eV (2.5%), where the percentages are of those energies' mean size.", "method": "Plane-wave PAW DFT in our DFT code. rev-vdW-DF2 made the structures and vibrations, from starts that learned potentials proposed, and r²SCAN+rVV10, optB88-vdW and RPBE are single points on those structures. optB88-vdW is close kin to rev-vdW-DF2, so their agreement shows little. RPBE has no dispersion, so it binds large fragments too weakly, to the slab and to each other. A star marks what is adsorbed. Energies are electronic, with no zero-point energy unless they say so. PET-MAD ran with D3 dispersion. The slab is Nb27Si60, with its lowest 45 atoms held, in a cell of 1.53 nm² by 25 Å, with a dipole correction. Its k-mesh is 2×2 shifted for structures and 3×3 shifted for energies, which are extrapolated from a Gaussian smearing of 0.2 eV. Each energy had a search for lower electronic states. rev-vdW-DF2's also tested for a magnet, and the other methods have spin only where it found one. In a bond or a structure the slab's atoms are marked (s) and the layer's (l), and z is from the slab's highest atom under the layer alone. Atoms count as bonded within 1.22 times the sum of their covalent radii plus 0.1 Å, and hollows of different stacking aren't told apart. Wavenumbers are with the slab held still, so by the reduced mass the stretch of a bond to one of its atoms is too low, by up to about half where that atom is much the lighter. The layer is held still too, so the stretch of a heavy atom's bond to one of its light atoms can be several times too low. The layer serves as the surface. Its atoms stay near their places in the lowest arrangement found in which all touch the slab, and none of the slab's moves by over about 1.8 Å. Each energy is taken against that layer alone. Whatever the equation names is added to the whole layer. Whether such a layer would form, or last at a process's temperature, isn't tested here.", "the_layer_alone_in_rev-vdW-DF2": {"copies_by_their_bonds": {"Si to 1 Nb and 1 Si": 9, "Si to 1 Si": 4, "Si to 2 Nb and 2 Si": 2, "Si to 1 Nb and 3 Si": 2, "Si to 1 Nb and 2 Si": 2, "Si to 2 Nb and 1 Si": 1, "Si to 2 Si": 1}, "contacts_of_bonding_length_between_copies": {"Si–Si": 29}}, "known_errors": ["Against 9 binding energies of H, O and small molecules on Ru, Rh and Ir, derived from measurements, the mean absolute error was 0.33 eV (29% of the mean size) in rev-vdW-DF2, 0.49 (43%) in r²SCAN+rVV10, 0.33 (29%) in optB88-vdW and 0.29 (25%) in RPBE. In rev-vdW-DF2, all of them were too strong. RPBE's error is mostly that of NH₃ and two alkanes, which it binds too weakly or not at all. In rev-vdW-DF2, 7 differences between them of over 0.2 eV (0.61 on average) were 25% off, and 100% had the right sign. So rev-vdW-DF2 missed our pass mark (0.2 eV and 25%, with differences under 50% off and 85% right in sign). Trends between faces are barely tested. No measured case had a halogen, a precursor or a large ligand, or was on Mo or a compound.", "That check is of clean faces. Among spectators only two values were checked, water's binding among O on Ru and CO's barrier to burning among O on Rh (with 0.44 of a layer, against the measured 0.5), and the mean absolute error was 0.18 eV (20% of the mean size) in rev-vdW-DF2, 0.33 (37%) in r²SCAN+rVV10, 0.18 (21%) in optB88-vdW and 0.27 (30%) in RPBE. These are too few for a pass.", "A lower arrangement may exist. A fragment that is no step's reactant has seldom had such a start.", "Of 161 random states and tops on covered faces, a search twice as long from another seed found one lower by over 0.1 eV for 29 (18%), by 1.12 eV at most, and only a higher one for 25. It found one for 1 of the 2 that had none.", "In 14 random cases with no spin in the narrower cells, VASP's r²SCAN+rVV10 gave the saddles' heights over their two ends within 0.008 eV of this program's on average (1.0% of their mean size), and 0.04 eV at worst."], "search": "The learned potential PET-MAD relaxed 32 starts. Another learned potential relaxed the lowest again, with more starts. DFT relaxed 3 of the proposed structures.", "reaction": "F(g) → F*", "its_energy_eV": {"covered": {"rev-vdW-DF2": -5.47, "r²SCAN+rVV10": -5.45, "optB88-vdW": -5.52, "RPBE": -5.09, "range": "0.43 eV, 8% of their mean size (0.07 eV without RPBE)", "signs": "agree"}, "clean": {"rev-vdW-DF2": -5.16, "r²SCAN+rVV10": -5.08, "optB88-vdW": -5.13, "RPBE": -4.64}}, "rise_from_the_clean_face_eV": {"rev-vdW-DF2": -0.32, "r²SCAN+rVV10": -0.37, "optB88-vdW": -0.39, "RPBE": -0.45, "range": "0.13 eV, 34% of their mean size (0.07 eV without RPBE)", "signs": "agree"}, "in_rev-vdW-DF2": {"bonded": "F to 1 Si", "bonded_on_the_clean_face": "F to 1 Nb and 1 Si", "bonds_to_the_slab_Å": {"F1–Si(l)": [1.63]}, "bader_charge_e": -0.86, "work_function_eV": {"the_layer_alone": 4.68, "with_it": 4.91}, "structure_Å": "F1 0.00 0.00 4.10; Si(l) 0.31 0.12 2.50"}, "doubts": ["Some of these results are doubtful; see the notes after them."], "notes_on_the_results": {"doubts": ["F* moves distant atoms of the slab or the layer by up to 0.45 Å, so its energy may include a change of the face itself."]}, "run_times": ["a search for a fragment's layers with the learned potential PET-MAD (120 atoms): 4,608 s on 16 vCPUs (AMD EPYC).", "anneals by molecular dynamics, and relaxations with a learned potential, and not DFT (108 atoms): 109 s on one shared H100.", "relaxations with a learned potential, and not DFT, 2 runs (108 to 109 atoms): 1 to 6 s each on one shared H100.", "rev-vdW-DF2 relaxation of a slab in our DFT code, 8 runs (108 to 109 atoms): 69 to 185 s each on 16 vCPUs (AMD EPYC, Intel Xeon).", "rev-vdW-DF2 single point on a slab in our DFT code, with a search for lower electronic states, 3 runs (108 to 109 atoms): 40 to 240 s each on 16 vCPUs (AMD EPYC, Intel Xeon).", "a search for a fragment's poses with the learned potential PET-MAD (109 atoms): 90 s on 16 vCPUs (AMD EPYC).", "r²SCAN+rVV10 single point on a slab in our DFT code, with a search for lower electronic states, 2 runs (108 to 109 atoms): 116 to 204 s each on 16 vCPUs (AMD EPYC, Intel Xeon).", "optB88-vdW single point on a slab in our DFT code, with a search for lower electronic states, 2 runs (108 to 109 atoms): 65 to 112 s each on 16 vCPUs (AMD EPYC, Intel Xeon).", "RPBE single point on a slab in our DFT code, with a search for lower electronic states, 2 runs (108 to 109 atoms): 37 to 58 s each on 16 vCPUs (AMD EPYC, Intel Xeon).", "rev-vdW-DF2 force constants of an adsorbate by finite differences in our DFT code (109 atoms): 82 s on 16 vCPUs (AMD EPYC)."]}